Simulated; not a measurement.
{"formula": "Zr2Se3S", "space_group": "Pmn2_1", "property": "electric field gradients and quadrupole couplings", "method": {"name": "r²SCAN+rVV10", "program": "dft", "known_error": "In our tests on 74 crystals, 83 quadrupole couplings of various elements lay typically 10% from the measured ones, and within 25% four times in five, though small ones can be far off."}, "notes": ["The gradients are for atoms at rest. Vzz is the tensor's principal value of largest size. A coupling is the size of eQVzz/h, for the isotope's tabulated quadrupole moment Q (Stone, IAEA, INDC(NDS)-0833, 2021). A site's number counts its element's sites in the structure's order."], "caution": "Some of these results are doubtful; see the notes after them.", "structure": {"cell": {"a": 3.762, "b": 6.513, "c": 12.418}, "sites": [["Zr", "2a", 0, 0.0804, 0], ["Zr", "2a", 0, 0.4146, 0.4987], ["Se", "2a", 0, 0.4163, 0.1253], ["Se", "2a", 0, 0.7491, 0.8703], ["Se", "2a", 0, 0.75, 0.3713], ["S", "2a", 0, 0.0837, 0.6108]], "relaxed_in": "r²SCAN+rVV10", "starting_structure": "a calculated one from the Open Quantum Materials Database"}, "values": {"sites": {"Zr1": {"Vzz_1e21_V_per_m2": 1.3, "asymmetry": 0.9, "isotope": "91Zr", "quadrupole_coupling_size_MHz": 5.53, "highest_NQR_line_MHz": 1.49}, "Zr2": {"Vzz_1e21_V_per_m2": -2.03, "asymmetry": 0.59, "isotope": "91Zr", "quadrupole_coupling_size_MHz": 8.64, "highest_NQR_line_MHz": 2.45}, "Se1": {"Vzz_1e21_V_per_m2": 0.61, "asymmetry": 0.96}, "Se2": {"Vzz_1e21_V_per_m2": 0.56, "asymmetry": 0.57}, "Se3": {"Vzz_1e21_V_per_m2": -1.58, "asymmetry": 0.5}, "S": {"Vzz_1e21_V_per_m2": 0.094, "asymmetry": 0.15, "Vzz_axis": "at 47° to its shortest bond (to Zr)", "isotope": "33S", "quadrupole_coupling_size_MHz": 0.158, "highest_NQR_line_MHz": 0.08}}}, "ground_state": {"method": "r²SCAN+rVV10", "program": "dft", "energy_above_hull_meV_per_atom": 7, "magnetic_order": "none"}, "notes_on_the_results": {"notes": ["Among the atoms of S, Vzz lies along 2 different directions.", "By Löwdin's projections, S's p orbital along the axis of Vzz holds 1.54 electrons, and the two across it 1.55 each on average. These counts move charge from anions to cations, so they compare only between sites with like neighbours, and to about 0.03 electron. In our tests an imbalance of under 0.2 electron followed the gradient poorly.", "Where the asymmetry is near 1, Vzz's sign and axis say little.", "The remaining notes are on the crystal's structure and ground state.", "At its size, the gap in r²SCAN+rVV10 is typically 20 to 40% too narrow, by our tests, and can be under half the real one."]}, "run_times": {"this_property": ["r²SCAN+rVV10 single point with electric field gradients (12 atoms, 150 k-points): 35 s on 4 vCPUs (AMD EPYC).", "r²SCAN+rVV10 single point (12 atoms, 150 k-points): 52 s on 4 vCPUs (AMD EPYC).", "Together these used 5.8 vCPU-minutes."]}}